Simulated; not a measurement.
{"film": "amorphous In–Ga oxide (In:Ga = 1:1)", "defect": "one added O", "method": "Plane-wave PAW DFT in our DFT code, at the one k-point (¼, ¼, ¼) and at the film's own fixed lattice. r²SCAN found the structures, with the middle of a smooth cutoff at 330 eV in the searches and then at 540 eV. HSE06, DD-PBE0 and HISS are single points at those structures, at 510 eV. DD-PBE0 has 1/ε∞ = 0.275 of exact exchange, by the film's calculated ε∞, and HISS is a double range-separated hybrid. An even number of electrons was relaxed without spin, and then tested for a lower magnetic state in r²SCAN, but in the hybrids only at a peroxide's saddles with a narrow gap. \"HSE06, relaxed\" is no single point, but has each structure converged again in HSE06. At each charge DFT relaxed starting structures about the site. Where a first round of those gave a form of the wanted sort, with an even number of electrons, a learned potential proposed more. The lowest form of that sort was taken, which needn't be the lowest in the cell. Where hops were searched, it then settled, step by step, into any lower minimum that it reaches with its charge kept, either over less than 0.2 eV or, if that minimum is no hop away, by a way no higher than its lowest hop. The film wasn't annealed about it. At −2 the added O is an oxide ion like the rest, and is taken to be the one that is left over when all O are matched to the perfect film's sites by the least movement. At 0 two O are bonded, as a peroxide. The first starts lay within about 3.5 Å of the chosen O, and were followed wherever they relaxed to. The charge −1, which has one hole within 4.2 Å of the added O, was searched from their forms. A single hole counts as trapped if two atoms have at least 0.45 of its spin in r²SCAN, by Hirshfeld's moments. r²SCAN tends to spread a hole, and to distort the film too little about it. It may find none where a hybrid would, and the hybrids' single points may bind one too weakly. That, or a missed form, would make the correlation energy U too low. So a hole was also relaxed in HSE06 directly, with the metals pushed back from one O near the defect, and the spin set there. It began from r²SCAN's lowest minimum, or from the form with no hole, and r²SCAN's starts may include its result. In \"HSE06, relaxed\", levels and comparisons between sites take the lower of the two forms, unless that hole went over 4.2 Å away. Where it's over 0.1 eV the lower, those comparisons leave out the other methods' values that involve this charge, as a film's means always do. They leave out those values in every method where HSE06's hole didn't stay at the defect, and r²SCAN's lies over 0.2 eV above one that spread or went elsewhere. A formation energy has the Fermi level at the same method's conduction edge, counts O from ½O₂ at rest, and has Kumagai and Oba's correction for a charge's images. A level (q/q′) is the Fermi level at which those charges' lowest forms tie. Unless they say otherwise, levels are counted from the same method's conduction edge in the perfect cell, with its atoms at rest, so a positive one is in the band. The valence edge is that cell's highest filled level, and a level under it means that the holes would rather be in the band. Two charges' forms may lie at different places, and what is calculated from both then includes the energy of that move. A site that has no such form, as one that traps nothing, has no value. Two sites that lead to one form count once. Each quantity is over the sites that have it in all the methods shown, if there are at least four, and a method that lacks over a fifth of its sites isn't shown. Any groups are by the metals about the defect's anion, or for a level or a filling about the O that was taken out.", "film's_making": "The film is modelled by 8 cubic, periodic and stoichiometric cells of 180 atoms, with no surface and no hydrogen of their own. A learned potential cooled each from a melt, at 10 K/ps from 1,900 to 700 K, at no pressure. r²SCAN relaxed the cells to zero pressure, though a cube keeps a shear stress of about 1 GPa, and aged them: it put a vacancy (neutral, and +2) or a proton at each O, or a hydride beside each metal atom, relaxed, undid that and relaxed again, and kept any form that was over 0.04 eV lower with no O–O or metal–metal bond. A wider search can still find lower ones. A sputtered or ALD film isn't made so, and its structure may differ.", "known_errors": {"levels": "At 30 sites of ten such defects in three compositions, r²SCAN's search was repeated with up to twice the starts and other random shakes. Of their 55 forms, 51 kept their energy within 0.05 eV. The other four differed by 0.3 to 0.5 eV (20 to 35% of r²SCAN's mean gap), two each way, so a search can miss a lower form. In cells four times as large, relaxed again in r²SCAN at the lower cutoff and with no new search, 55 formation energies moved by 0.13 eV, and 39 levels by 0.12 (root mean squares; both about 9% of that gap). Those of charged added O, of two holes and of two trapped electrons moved by up to 0.5. At the same structures, 16 r²SCAN levels differed in VASP by 0.04 eV, and 47 formation energies by 0.08 (root mean squares; 3 and 6% of that gap). From each method's conduction edge, 27 two-electron levels of added O, and of N, F or Cl in an O's place, lay on average 0.60 eV higher in r²SCAN than in the RPA with G₀W₀'s edge, and 0.42 higher in HSE06 (20 and 14% of G₀W₀'s gap). DD-PBE0's and HISS's differed from the RPA's by 2 and 4% of it (root mean squares)."}, "lab_check": {"levels": "No energy or level of this defect in an amorphous film was compared with a measurement, so those and their trends with composition are unchecked. We found no sound measured energy of a peroxide of In, Ga or Zn. In crystals, the enthalpies of making Li₂O₂, SrO₂ and BaO₂ from their metals' oxides and O₂ were compared with measured ones, at 298 K and with r²SCAN's harmonic modes. HSE06's were too high by 0.29 eV for each added O (a root mean square; 49% of their size), which misses our bar of 0.2 eV, DD-PBE0's by 49%, HISS's by 41% and r²SCAN's by 27%. HSE06's changes between metals were off by 17% of the measured changes, within our bar of 50%. HSE06's gap of amorphous InGaZnO₄ is 21% under measured ones, and DD-PBE0's and HISS's are 8 to 9% over."}, "density_g/cm³": 6.02, "sites": "16 in 8 cells, each an O that was chosen at random, apart from its cell's others", "of_which_are_in_a_lower_form_of_their_cell,_to_which_the_defect_led,_and_needn't_be_typical": 1, "of_which_had_their_hops_searched,_and_so_could_settle_lower": 16, "mean_gap_eV": {"r²SCAN": 1.61, "HSE06": 2.66, "DD-PBE0": 3.6, "HISS": 3.63, "HSE06, relaxed": 2.71}, "sites_with_a_form_from_r²SCAN's_search,_by_charge": {"0": 16, "−1": 16, "−2": 16}, "sites_with_both_even_charges,_by_the_stablest_at_the_conduction_edge": {"r²SCAN": {"−2": 16}, "HSE06": {"−2": 16}, "DD-PBE0": {"−2": 16}, "HISS": {"−2": 16}, "HSE06, relaxed": {"−2": 16}}, "the level (0/−2) from the conduction edge, in eV": {"sites": 16, "mean": {"r²SCAN": -0.87, "HSE06": -0.99, "DD-PBE0": -1.39, "HISS": -1.37, "HSE06, relaxed": -1.02}, "standard_deviation": {"r²SCAN": 0.21, "HSE06": 0.21, "DD-PBE0": 0.21, "HISS": 0.23, "HSE06, relaxed": 0.21}, "least": {"r²SCAN": -1.2, "HSE06": -1.33, "DD-PBE0": -1.73, "HISS": -1.75, "HSE06, relaxed": -1.36}, "most": {"r²SCAN": -0.49, "HSE06": -0.62, "DD-PBE0": -1.02, "HISS": -1.05, "HSE06, relaxed": -0.66}}, "the level (0/−1) from the conduction edge, in eV": {"sites": 16, "mean": {"HSE06, relaxed": -0.67}, "standard_deviation": {"HSE06, relaxed": 0.33}, "least": {"HSE06, relaxed": -1.23}, "most": {"HSE06, relaxed": 0.02}}, "the level (−1/−2) from the conduction edge, in eV": {"sites": 15, "mean": {"HSE06, relaxed": -1.37}, "standard_deviation": {"HSE06, relaxed": 0.31}, "least": {"HSE06, relaxed": -1.82}, "most": {"HSE06, relaxed": -0.89}}, "the level (0/−2) over the valence edge, in eV": {"sites": 16, "mean": {"r²SCAN": 0.74, "HSE06": 1.67, "DD-PBE0": 2.21, "HISS": 2.26, "HSE06, relaxed": 1.69}, "standard_deviation": {"r²SCAN": 0.23, "HSE06": 0.22, "DD-PBE0": 0.21, "HISS": 0.21, "HSE06, relaxed": 0.22}, "least": {"r²SCAN": 0.42, "HSE06": 1.36, "DD-PBE0": 1.91, "HISS": 1.93, "HSE06, relaxed": 1.36}, "most": {"r²SCAN": 1.22, "HSE06": 2.13, "DD-PBE0": 2.66, "HISS": 2.68, "HSE06, relaxed": 2.16}}, "the level (0/−1) over the valence edge, in eV": {"sites": 16, "mean": {"HSE06, relaxed": 2.04}, "standard_deviation": {"HSE06, relaxed": 0.32}, "least": {"HSE06, relaxed": 1.41}, "most": {"HSE06, relaxed": 2.56}}, "the level (−1/−2) over the valence edge, in eV": {"sites": 15, "mean": {"HSE06, relaxed": 1.33}, "standard_deviation": {"HSE06, relaxed": 0.34}, "least": {"HSE06, relaxed": 0.74}, "most": {"HSE06, relaxed": 2.01}}, "the correlation energy U, which is the second electron's level less the first's, in eV": {"sites": 16, "mean": {"HSE06, relaxed": -0.7}, "standard_deviation": {"HSE06, relaxed": 0.47}, "least": {"HSE06, relaxed": -1.82}, "most": {"HSE06, relaxed": -0.1}}, "the formation energy at charge 0, in eV": {"sites": 16, "mean": {"r²SCAN": 0.91, "HSE06": 1.1, "DD-PBE0": 1.09, "HISS": 1.03, "HSE06, relaxed": 1.09}, "standard_deviation": {"r²SCAN": 0.17, "HSE06": 0.17, "DD-PBE0": 0.17, "HISS": 0.19, "HSE06, relaxed": 0.17}, "least": {"r²SCAN": 0.66, "HSE06": 0.79, "DD-PBE0": 0.77, "HISS": 0.65, "HSE06, relaxed": 0.78}, "most": {"r²SCAN": 1.23, "HSE06": 1.4, "DD-PBE0": 1.39, "HISS": 1.3, "HSE06, relaxed": 1.41}}, "the formation energy at charge −1, in eV": {"sites": 15, "mean": {"HSE06, relaxed": 0.45}, "standard_deviation": {"HSE06, relaxed": 0.22}, "least": {"HSE06, relaxed": 0.0}, "most": {"HSE06, relaxed": 0.8}}, "the formation energy at charge −2, in eV": {"sites": 14, "mean": {"r²SCAN": -0.78, "HSE06": -0.82, "DD-PBE0": -1.63, "HISS": -1.66, "HSE06, relaxed": -0.9}, "standard_deviation": {"r²SCAN": 0.4, "HSE06": 0.37, "DD-PBE0": 0.37, "HISS": 0.38, "HSE06, relaxed": 0.37}, "least": {"r²SCAN": -1.36, "HSE06": -1.41, "DD-PBE0": -2.22, "HISS": -2.3, "HSE06, relaxed": -1.48}, "most": {"r²SCAN": -0.14, "HSE06": -0.22, "DD-PBE0": -1.03, "HISS": -1.07, "HSE06, relaxed": -0.29}, "HSE06's_mean_by_the_metals": {"In2Ga2": "-0.88 at 6 sites", "InGa2": "-0.49 at 4 sites"}}}